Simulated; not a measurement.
{"formula": "Ba3Bi2WO9", "space_group": "P-3c1", "property": "electric field gradients and quadrupole couplings", "method": {"name": "r²SCAN", "program": "dft", "known_error": "In our tests on 74 crystals, 83 quadrupole couplings of various elements lay typically 10% from the measured ones, and within 25% four times in five, though small ones can be far off."}, "notes": ["The gradients are for atoms at rest. Vzz is the tensor's principal value of largest size. A coupling is the size of eQVzz/h, for the isotope's tabulated quadrupole moment Q (Stone, IAEA, INDC(NDS)-0833, 2021, and for Bi arXiv:2503.19488). A site's number counts its element's sites in the structure's order. The gradients are calculated with harder PAW data than usual, which can change the gradients at elements other than Bi by about a tenth.", "Spin–orbit coupling is left out, which can move the gradients at and beside Bi and W. In our tests it moved some heavy elements' by next to nothing, and Bi's in Bi₂Se₃ by over half.", "The remaining notes are on the crystal's structure and ground state.", "With spin–orbit coupling a gap in r²SCAN is usually too narrow, so it needn't be nearer the real one than the gap without."], "values": {"sites": {"Ba1": {"Vzz_1e21_V_per_m2": 0.37, "asymmetry": 0.0, "isotope": "137Ba", "quadrupole_coupling_size_MHz": 2.11, "highest_NQR_line_MHz": 1.06}, "Ba2": {"Vzz_1e21_V_per_m2": 10.1, "asymmetry": 0.0, "isotope": "137Ba", "quadrupole_coupling_size_MHz": 57.8, "highest_NQR_line_MHz": 28.9}, "Bi": {"Vzz_1e21_V_per_m2": -16.4, "asymmetry": 0.0, "Vzz_axis": "along c", "isotope": "209Bi", "quadrupole_coupling_size_MHz": 167, "highest_NQR_line_MHz": 27.8}, "W": {"Vzz_1e21_V_per_m2": 1.27, "asymmetry": 0.0}, "O1": {"Vzz_1e21_V_per_m2": 7.54, "asymmetry": 0.1, "isotope": "17O", "quadrupole_coupling_size_MHz": 4.66, "highest_NQR_line_MHz": 1.4}, "O2": {"Vzz_1e21_V_per_m2": 1.64, "asymmetry": 0.57, "isotope": "17O", "quadrupole_coupling_size_MHz": 1.01, "highest_NQR_line_MHz": 0.288}}}, "structure": {"cell": {"a": 6.215, "c": 14.686}, "sites": [["Ba", "2a", 0, 0, 0.25], ["Ba", "4d", "1/3", "2/3", 0.0828], ["Bi", "4d", "1/3", "2/3", 0.3339], ["W", "2b", 0, 0, 0], ["O", "6f", 0.4427, 0, 0.25], ["O", "12g", 0.0646, 0.28, 0.9244]], "relaxed_in": "r²SCAN", "starting_structure": "a calculated one from the Open Quantum Materials Database"}, "ground_state": {"method": "r²SCAN", "program": "dft", "energy_above_hull_meV_per_atom": 33, "magnetic_order": "none"}, "notes_on_the_results": {"notes": ["By Löwdin's projections, Bi's p orbital along the axis of Vzz holds 0.59 electrons, and the two across it 0.53 each on average. These counts move charge from anions to cations, so they compare only between sites with like neighbours, and to about 0.03 electron. In our tests an imbalance of under 0.2 electron followed the gradient poorly.", "The remaining notes are on the crystal's structure and ground state.", "Without spin–orbit coupling, a wide gap in r²SCAN of an oxide of Bi is typically within about 10% of the measured edge of absorption."]}, "run_times": {"this_property": ["r²SCAN single point with electric field gradients (30 atoms, 72 k-points, 800 eV cutoff): 1.8 min on 4 vCPUs (AMD EPYC).", "r²SCAN single point (30 atoms, 72 k-points): 38 s on 4 vCPUs (Intel Xeon).", "Together these used 9.7 vCPU-minutes."]}}